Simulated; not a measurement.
{"formula": "Ca4Ga2Si5", "space_group": "P2/m", "property": "electric field gradients and quadrupole couplings", "method": {"name": "r²SCAN", "program": "dft", "known_error": "In our tests on 74 crystals, 83 quadrupole couplings of various elements lay typically 10% from the measured ones, and within 25% four times in five, though small ones can be far off."}, "notes": ["The gradients are for atoms at rest. Vzz is the tensor's principal value of largest size. A coupling is the size of eQVzz/h, for the isotope's tabulated quadrupole moment Q (Stone, IAEA, INDC(NDS)-0833, 2021). A site's number counts its element's sites in the structure's order."], "caution": "Some of these results are doubtful; see the notes after them.", "structure": {"cell": {"a": 6.908, "b": 4.44, "c": 7.849, "beta": 92.68}, "sites": [["Ca", "2m", 0.2306, 0, 0.3615], ["Ca", "2m", 0.2649, 0, 0.8685], ["Ga", "2n", 0.4198, 0.5, 0.6293], ["Si", "1b", 0, 0.5, 0], ["Si", "2n", 0.0747, 0.5, 0.6451], ["Si", "2n", 0.3882, 0.5, 0.1089]], "relaxed_in": "r²SCAN", "starting_structure": "a calculated one from the Alexandria database"}, "values": {"sites": {"Ca1": {"Vzz_1e21_V_per_m2": 0.87, "asymmetry": 0.96, "isotope": "43Ca", "quadrupole_coupling_size_MHz": 0.856, "highest_NQR_line_MHz": 0.165}, "Ca2": {"Vzz_1e21_V_per_m2": 0.8, "asymmetry": 0.09, "isotope": "43Ca", "quadrupole_coupling_size_MHz": 0.794, "highest_NQR_line_MHz": 0.17}, "Ga": {"Vzz_1e21_V_per_m2": 6.21, "asymmetry": 0.68, "Vzz_axis": "along b", "isotope": "69Ga", "quadrupole_coupling_size_MHz": 25.7, "highest_NQR_line_MHz": 13.8}, "Si1": {"Vzz_1e21_V_per_m2": -6.38, "asymmetry": 0.78}, "Si2": {"Vzz_1e21_V_per_m2": 3.36, "asymmetry": 0.46}, "Si3": {"Vzz_1e21_V_per_m2": 1.21, "asymmetry": 0.93}}}, "ground_state": {"method": "r²SCAN", "program": "dft", "energy_above_hull_meV_per_atom": 98, "magnetic_order": "none"}, "notes_on_the_results": {"notes": ["By Löwdin's projections, Ga's p orbital along the axis of Vzz holds 0.86 electrons, and the two across it 0.80 each on average. These counts move charge from anions to cations, so they compare only between sites with like neighbours, and to about 0.03 electron. In our tests an imbalance of under 0.2 electron followed the gradient poorly.", "At Ca1, Ca2, Si1, Si2 and Si3, a coarser mesh of k-points may change the gradient by up to a quarter, or by 0.04 × 10²¹ V/m² where it is small.", "Where the asymmetry is near 1, Vzz's sign and axis say little."]}, "run_times": {"this_property": ["r²SCAN single point with electric field gradients, 2 runs (11 atoms): 9 s (360 k-points) and 17 s (792 k-points) on 16 vCPUs (AMD EPYC).", "r²SCAN single point (11 atoms, 360 k-points): 12 s on 16 vCPUs (AMD EPYC).", "Together these used 10 vCPU-minutes."]}}